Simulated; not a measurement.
{"formula": "ScZrCoZn", "space_group": "F-43m", "property": "plasma frequency and Fermi velocity", "method": {"name": "r²SCAN", "program": "The DFT code and BoltzTraP2 26.3.1", "known_error": "In our tests on 28 metals, its plasma frequencies missed the measured ones by 13% in the median and were mostly too high, most of all in the magnets Fe and FeSn, at 1.7 and 2.6 times the measured."}, "notes": ["BoltzTraP2 interpolated the bands from 104 irreducible k-points. The sums over the Fermi surface are at 300 K, without spin–orbit coupling. The plasma frequency is Drude's, unscreened. All electrons are taken to have one mean free path λ, which isn't calculated. Correlations that make electrons heavier are left out.", "These are the figures of the magnetic order that is given, and can change much with that order.", "The remaining notes are on the crystal's structure and ground state.", "r²SCAN puts the magnetic metals Cr, Fe and Co too low in energy beside many of their compounds, so one that has been made can seem unstable, most of all where that element is among its competing phases.", "r²SCAN can give a metal moments that are too large, or that the real one lacks, and can choose the wrong order."], "values": {"plasma_frequency_eV": 3.72, "rms_fermi_velocity_1e5_m_per_s": 3.96, "resistivity_times_mean_free_path_1e-16_ohm_m2": 15.2, "spin_polarisation_of_current_percent": 46}, "structure": {"cell": {"a": 6.522}, "sites": [["Sc", "4a", 0, 0, 0], ["Zr", "4b", 0.5, 0.5, 0.5], ["Co", "4c", 0.25, 0.25, 0.25], ["Zn", "4d", 0.75, 0.75, 0.75]], "relaxed_in": "r²SCAN", "starting_structure": "a calculated one from the Alexandria database"}, "ground_state": {"method": "r²SCAN", "program": "dft", "energy_above_hull_meV_per_atom": 55, "magnetic_order": "ferromagnetic"}, "notes_on_the_results": {"notes": ["The mean plasma frequency is 3.18 eV for the majority spin and 1.93 eV for the minority spin, which add in squares. In these sums the two spins have 0.30 and 0.28 states per eV and atom, with root-mean-square velocities of 4.71 and 2.95 × 10⁵ m/s. With one relaxation time, the current's spin polarisation is 46%, in favour of the majority spin."]}, "run_times": {"this_property": ["r²SCAN single point with band energies, 2 runs (4 atoms, 15×15×15 k-mesh, spin-polarised): 30 s (bands at 45 k-points) and 34 s (bands at 104 k-points) on 4 vCPUs (Intel Xeon).", "r²SCAN single point with band energies (4 atoms, 15×15×15 k-mesh, bands at 320 k-points, spin-polarised): 28 s on 16 vCPUs (Intel Xeon).", "BoltzTraP2, band interpolation and Boltzmann transport, 2 runs (4 atoms, 8 bands): 9 s (45 irreducible k-points) and 9 s (104 irreducible k-points) on 4 vCPUs (AMD EPYC).", "Together these used 13 vCPU-minutes."]}}